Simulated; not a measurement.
{"formula": "GaSn5Te6", "space_group": "C2/m", "property": "relaxed structure and formation energy", "method": {"name": "r²SCAN+rVV10", "program": "dft"}, "notes": ["A learned potential took the relaxation's first steps, and DFT finished it. No distortion of lower symmetry was looked for, except any that an order of spins or orbitals brings, so the crystal may be unstable against one.", "The values with spin–orbit coupling rest on a further run, with no atom moved. All the others leave it out.", "The hull is built from a list of measured and predicted phases of these elements, in the same method. Most of those were relaxed by a learned potential and then loosely by DFT, which in a few left the potential's cell as it was.", "The states at the Fermi level are averaged over about 0.1 eV.", "A label such as Sn1 counts that element's sites, in the structure's order.", "The formation energy is relative to α-Ga, grey Sn and trigonal Te.", "Our list of phases has no other structure of this formula, so none was compared."], "values": {"formation_energy_eV_per_atom": -0.262, "energy_above_hull_meV_per_atom": 44, "cohesive_energy_eV_per_atom": 3.21, "band_gap_eV": 0.0, "states_at_fermi_level_per_eV_per_atom": 0.32, "unenhanced_sommerfeld_coefficient_mJ_per_K2_per_mol_of_atoms": 0.76, "density_g_per_cm3": 6.48, "volume_Å3_per_atom": 30.49, "magnetic_order": "none", "formation_energy_with_spin_orbit_eV_per_atom": -0.252, "band_gap_with_spin_orbit_eV": 0.0, "states_at_fermi_level_with_spin_orbit_per_eV_per_atom": 0.32, "dimensions_of_bonding": 3, "is_polar": false, "nearest_neighbours_Å": {"Ga–Te": 3.07, "Sn–Te": 3.12}, "neighbours": {"Ga": "6 Te (4 at 3.07 and 2 at 3.08 Å) [GaTe₆ octahedron]", "Sn1": "6 Te (4 at 3.13 and 2 at 3.17 Å) [SnTe₆ octahedron]", "Sn2": "6 Te (2 at 3.12, 2 at 3.13 and 2 at 3.14 Å) [SnTe₆ octahedron]", "Sn3": "6 Te (2 at 3.12, 2 at 3.14 and 2 at 3.16 Å) [SnTe₆ octahedron]", "Te1": "1 Ga at 3.08 Å and 5 Sn (2 at 3.12, 2 at 3.16 and 1 at 3.17 Å)", "Te2": "1 Ga at 3.07 Å and 5 Sn (1 at 3.12, 2 at 3.13 and 2 at 3.14 Å)"}, "lowest_mixture_of_other_formulas": [{"formula": "SnTe", "space_group": "Fm-3m", "share_of_atoms": 0.833, "formation_energy_eV_per_atom": -0.283, "structure_is_from": "the Materials Project"}, {"formula": "GaTe", "space_group": "C2/m", "share_of_atoms": 0.167, "formation_energy_eV_per_atom": -0.416, "structure_is_from": "the Materials Project"}], "energy_above_that_mixture_meV_per_atom": 44}, "structure": {"cell": {"a": 7.65, "b": 13.246, "c": 7.657, "beta": 109.41}, "sites": [["Ga", "2a", 0, 0, 0], ["Sn", "2d", 0, 0.5, 0.5], ["Sn", "4g", 0, 0.3353, 0], ["Sn", "4h", 0, 0.1708, 0.5], ["Te", "4i", 0.2452, 0, 0.7521], ["Te", "8j", 0.2458, 0.164, 0.2461]], "relaxed_in": "r²SCAN+rVV10", "before_relaxation": {"source": "a calculated one from the Alexandria database", "space_group": "C2/m", "cell": {"a": 7.771, "b": 13.49, "c": 7.702, "beta": 109.82}, "sites": [["Ga", "2a", 0, 0, 0], ["Sn", "2d", 0, 0.5, 0.5], ["Sn", "4g", 0, 0.3358, 0], ["Sn", "4h", 0, 0.1712, 0.5], ["Te", "4i", 0.2465, 0, 0.7518], ["Te", "8j", 0.2466, 0.1646, 0.2468]]}}, "notes_on_the_results": {"notes": ["Through its 6 Te, Ga shares edges with 12 Sn, and corners with 6 Sn. Through their 6 Te, Sn1 and Sn3 each share edges with 2 Ga and 10 Sn, and corners with 2 Ga and 4 Sn (Sn–Te–Sn 178°). Through its 6 Te, Sn2 shares edges with 3 Ga and 9 Sn, and corners with 6 Sn (Sn–Te–Sn 178°).", "No moments survive from a start with parallel spins."], "on_the_method": {"known_error": "On compounds with a large volume per atom in our tests, it missed measured formation enthalpies by 0.06 eV per atom and volumes by 1.7% on average. Its competing phases and elements may have used any of our builds. Put on one zero, their energies agreed within 0.13 meV per atom in nine of ten, but about one magnetic run in fifty ended in another state."}}, "run_times": {"relaxation_and_ground_state": ["The learned potential PET-MAD, first guess at the structure, which DFT may not use (12 atoms): 16 s on 4 vCPUs (AMD EPYC).", "r²SCAN+rVV10 single point (12 atoms, 3×3×3 k-mesh, spin-polarised): 16 s on 4 vCPUs (AMD EPYC).", "r²SCAN+rVV10 single point, 2 runs (12 atoms, 96 k-points, light settings): 8 s and 11 s (spin-polarised) on 16 vCPUs (AMD EPYC).", "r²SCAN+rVV10 relaxation, 2 runs (12 atoms): 22 s (108 k-points, 7 steps) and 26 s (256 k-points, 4 steps) on 16 vCPUs (AMD EPYC).", "r²SCAN+rVV10 single point with band energies (12 atoms, 5×5×5 k-mesh, bands at 189 k-points): 20 s on 16 vCPUs (AMD EPYC).", "r²SCAN+rVV10 single point with density of states (12 atoms, 63 k-points, 504-point k-mesh for the density of states): 11 s on 16 vCPUs (AMD EPYC).", "r²SCAN+rVV10+SOC single point with density of states (12 atoms, 63 k-points, 504-point k-mesh for the density of states): 51 s on 16 vCPUs (AMD EPYC).", "Together these used 42 vCPU-minutes."]}}